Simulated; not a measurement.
{"formula": "Ba4SrCa4", "space_group": "I4/mmm", "property": "surface energy and work function", "of": {"face": "(1 0 0)", "terminations": ["2 Ca, with Ba at 0.19 Å beneath it as cut", "Ba2Sr, with 2 Ca at 2.04 Å beneath it as cut"]}, "method": {"name": "r²SCAN on a slab", "program": "dft", "known_error": "In our r²SCAN tests on four faces of Fe and Ni, work functions were 0.25 to 1.0 eV too low, and Fe's mean surface energy matched measurement; other magnets' are untested."}, "notes": ["The slab was started in the crystal's magnetic order, and no other was tried at the face.", "The surface stress is rough: in our test on one face of a metal, it went from 0.8 to 1.9 N/m with the mesh and the thickness.", "The cut breaks 7.7 Ba–Ca (4.22 to 4.30 Å), 6.4 Ba–Ba (4.41 to 4.45 Å), 5.1 Sr–Ca (4.22 to 4.24 Å), 2.6 Ca–Ca (4.07 Å) and 1.3 Ba–Sr (4.11 Å) bonds per nm², for the two new faces together.", "The slab's two sides differ, so its energy and stress are their means, and any pair of numbers is in the order of the terminations.", "The slab is bare and stoichiometric. A learned potential (PET-OMat) chose its cut and starting positions, from which r²SCAN relaxed it, with its middle held. A reconstruction may have been missed, and no other thickness was tried."], "caution": "Some of these results are doubtful; see the notes after them.", "values": {"mean_surface_energy_J_per_m2": 0.43, "work_function_eV": [2.54, 2.41], "mean_tensile_surface_stress_averaged_over_directions_N_per_m": 0.2, "outer_atoms_move_out_from_slab_middle_A": [{"Ca": -0.31}, {"Ba": -0.05, "Sr": -0.07}]}, "structure": {"cell": {"a": 12.674, "c": 6.176}, "sites": [["Ba", "8i", 0.3244, 0, 0], ["Sr", "2a", 0, 0, 0], ["Ca", "8h", 0.339, 0.339, 0]], "relaxed_in": "r²SCAN", "starting_structure": "a calculated one from the Alexandria database", "slab": {"atoms": 36, "thickness_A": 12.7, "surface_cell": {"a": 12.35, "b": 14.08, "gamma": 115.7}}}, "ground_state": {"method": "r²SCAN", "program": "dft", "energy_above_hull_meV_per_atom": 45, "magnetic_order": "antiferromagnetic"}, "notes_on_the_results": {"notes": ["The final run, on a finer mesh than the relaxation's, leaves forces of up to 0.08 eV/Å, so the moves are rough.", "Another cut of this face gives 0.43 J/m².", "The remaining notes are on the crystal's structure and ground state.", "Only some starts reach its moments, and DFT often gives such a metal moments that the real one lacks, so this one's may not be real.", "In its magnetic order, a distortion strains the crystal by up to 0.3% and shifts atoms by up to 0.01 Å, which is averaged out in the structure that is given."]}, "run_times": {"this_property": ["The learned potential PET-OMat, first guess at the structure, which DFT may not use (18 atoms): 8 s on 4 vCPUs (AMD EPYC).", "The learned potential PET-OMat, screening and relaxations of candidate slabs, 4 runs (at most 96 atoms): from 27 s (1 face) to 4.1 min (13 faces) on 16 vCPUs, summing to 6.0 min.", "r²SCAN relaxation in a fixed cell, 5 runs (spin-polarised, cell with vacuum): from 2.5 min (36 atoms, 12 k-points, 4 steps) to 15 min (36 atoms, 9 k-points, 7 steps) on 16 vCPUs, summing to 40 min.", "r²SCAN single point, 9 runs (spin-polarised): from 2.0 min (18 atoms, 6×6×6 k-mesh) to 14 min (36 atoms, 20 k-points, cell with vacuum) on 16 vCPUs, summing to 63 min.", "Together these used 29 vCPU-hours.", "These runs were for 5 cuts of its faces together."]}}